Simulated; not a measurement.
{"formula": "EuMnOSe", "space_group": "Cmc2_1", "property": "altermagnetism and spin splitting", "method": {"name": "r²SCAN", "program": "dft", "known_error": "Its classing of a given order agreed with a second analysis for all 137 antiferromagnets in our tests, so it is as sure as the calculated order and structure."}, "notes": ["These values belong to the calculated collinear order, which may well not be the real one, and another order would have others.", "The remaining notes are on the crystal's structure and ground state.", "r²SCAN can make the volume of a compound of divalent Eu 5% too small.", "r²SCAN puts europium's filled 4f states too high, so the real gap may be much wider than r²SCAN's.", "r²SCAN can choose the wrong magnetic order, or give one to a crystal that really has none."], "caution": "The crystal's structure or ground state is in some doubt; see the notes after the results.", "structure": {"cell": {"a": 4.029, "b": 13.593, "c": 6.107}, "sites": [["Eu", "4a", 0, 0.159, 0], ["Mn", "4a", 0, 0.4462, 0.1086], ["O", "4a", 0, 0.4332, 0.4333], ["Se", "4a", 0, 0.1618, 0.4971]], "relaxed_in": "r²SCAN", "starting_structure": "a calculated one from the Open Quantum Materials Database"}, "values": {"is_altermagnet": false, "largest_spin_moment_within_a_sphere_μB": 6.65, "best_other_order_less_best_altermagnet_meV_per_magnetic_atom": -18}, "ground_state": {"method": "r²SCAN", "program": "dft", "energy_above_hull_meV_per_atom": 16, "magnetic_order": "antiferromagnetic"}, "notes_on_the_results": {"notes": ["In the calculated order, Mn spins are opposed in all of the Mn–Mn pairs at 3.39 Å and in all at 4.03 Å. In the calculated order, Eu spins are opposed in all of the Eu–Eu pairs at 4.03 Å and in half at 4.42 Å. The real crystal's pattern can be another.", "It isn't an altermagnet, since a translation takes one spin's atoms to the other's, which makes the two spins' bands the same at every k-point. Of the orders that were searched, the best altermagnet lies 18 meV per Eu or Mn atom higher. That compares the best order of each sort on the structure and k-points of the search's rougher runs, and so leaves out what each gains by relaxing.", "The remaining notes are on the crystal's structure and ground state.", "In its magnetic order, a distortion shifts atoms by up to 0.01 Å, which is averaged out in the structure that is given."]}}